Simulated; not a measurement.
{"step": "MoBr2* + H* → MoBr* + HBr*", "face": "tetragonal MoSi₂(112)", "about": "Part of a network of reactions for the thermal atomic layer deposition of MoSi2 on itself. The slab was cut from the crystal at rev-vdW-DF2's lattice (a = 3.215, c = 7.867 Å), and is 8.3 Å thick, with its lowest 57% of atoms held and Si outermost. In rev-vdW-DF2 it had the lowest surface energy of 19 endings of 9 low-index faces that aren't polar, each in its smallest cell, at chemical potentials midway between those of the film's equilibria with its two neighbouring solids. In rev-vdW-DF2's tests of this slab with Cl, CO and an adatom, a finer k-mesh than the energies' moved an energy of adsorption by up to 0.02 eV (1.8%), a wider cell (where the site was the same) by 0.03 eV (2.3%), and more held layers by 0.09 eV (7.4%), where the percentages are of those energies' mean size. Its outer atoms shift off their symmetric places, in patterns that lie within 0.02 eV a cell of one another. The film is taken to be this form of the crystal, though it may grow in another, or be amorphous.", "method": "Plane-wave PAW DFT in our DFT code. rev-vdW-DF2 made the structures and vibrations, from starts that learned potentials proposed, and r²SCAN+rVV10, optB88-vdW and RPBE are single points on those structures. optB88-vdW is close kin to rev-vdW-DF2, so their agreement shows little, and RPBE has no dispersion, so it binds large fragments too weakly. A star marks what is adsorbed. Each fragment is alone in its cell on a clean face, where a film that grows is crowded and rough. Energies are electronic, with no zero-point energy unless they say so. The slab is Mo24Si60, with its lowest 48 atoms held, in a cell of 1.24 nm² by 25 Å, with a dipole correction. Its k-mesh is 2×2 shifted for structures and 3×3 for energies, which are extrapolated from a Gaussian smearing of 0.2 eV. Each energy had a search for lower electronic states. rev-vdW-DF2's also tested for a magnet, and the other methods have spin only where it found one. Wavenumbers are with the slab held still, so by the reduced mass the stretch of a bond to one of its atoms is too low, by up to about half where that atom is much the lighter. Reactants and products are each at their lowest found, and apart, from runs that aren't among those timed here. Atoms count as bonded within 1.22 times the sum of their covalent radii plus 0.1 Å, and hollows of different stacking aren't told apart.", "search": "The learned potential PET-MAD began 18 scans and 40 guesses with the bonds half made, and refined the lowest, which it also tried at 24 other places. Another learned potential climbed from 32 copies of the lowest tops. DFT tried 3 of the lowest paths, and a lower one may exist. Moves between sites and conformers are taken to be faster than the step. One calculator jumped between all these structures, which is the likely cause of any warning on its trajectory's energy.", "known_errors": ["Against 15 barriers of small molecules on Ru, Rh, Ir and NiAl, derived from measurements (three are those of functionals that match molecular beams, one of them RPBE), the mean absolute error was 0.41 eV (46% of the mean size) in rev-vdW-DF2, 0.50 (55%) in r²SCAN+rVV10, 0.35 (39%) in optB88-vdW and 0.16 (18%) in RPBE. On average rev-vdW-DF2 put the 7 from the gas 0.56 eV (77%) too low, the 5 splittings on the surface 0.29 eV (31%) too low and the 3 recombinations 0.28 eV (22%) too high. In rev-vdW-DF2, 29 differences between them of over 0.2 eV (0.87 on average) were 58% off, and 86% had the right sign. So rev-vdW-DF2 missed our pass mark (0.2 eV and 25%, with differences under 50% off and 85% right in sign). RPBE met it. Trends between faces are barely tested. No measured case had a halogen, a precursor or a large ligand, or was on Mo or a silicide.", "In all 26 whole reactions that were checked against tabulated enthalpies (of metal halides, carbonyls and RuO₄), all four methods put the way from the gaseous precursor to the film too far uphill, by a mean 1.6 to 1.9 eV a molecule (47% to 57% of the mean size). Their spread doesn't show this error, and how it's shared among the steps is unknown.", "A random 162 steps were searched again on PET-MAD alone, about three times as hard and from another seed. In rev-vdW-DF2 its top was over 0.1 eV lower (about 14% of a typical barrier) in 24, and that much higher in 11. Only 10 of the lower ones were converged saddles that lead to the products, and those were at most 0.5 eV lower.", "As a test of the program alone, VASP made r²SCAN+rVV10 single points on the same structures for 1099 steps of smaller fragments without spin. Its barriers differed from our DFT code's by a mean 0.004 eV (0.6% of their mean size), and by at most 0.03."], "outcome": "The top is a saddle that was converged on DFT's forces, with a negative curvature along its mode. DFT relaxations from its two sides gave the structures before and after it. Those could stop at 0.05 eV/Å, so either may be a shelf and no true minimum.", "top_above_the_reactants_eV": {"rev-vdW-DF2": 1.89, "r²SCAN+rVV10": 2.15, "optB88-vdW": 1.89, "RPBE": 1.79, "range": "0.36 eV, 19% of their mean size (0.26 eV without RPBE)"}, "reaction_energy_eV": {"rev-vdW-DF2": 1.75, "r²SCAN+rVV10": 2.01, "optB88-vdW": 1.74, "RPBE": 1.59, "range": "0.42 eV, 24% of their mean size (0.27 eV without RPBE)", "signs": "agree"}, "rates": {"about": "By transition-state theory, at kT/h over the highest in free energy of the top and the two sides, with no tunnelling, diffusion or count of equivalent paths. Where two fragments meet, a constant is per site, and is to be multiplied by both coverages. The adsorbate's atoms vibrate harmonically on a rigid slab, with imaginary modes and those under 50 cm⁻¹ raised to that, which understates the entropy of what is loosely bound.", "°C": [200, 300, 400], "forward": {"rev-vdW-DF2_zero_point_change_to_the_top_eV": -0.06, "rev-vdW-DF2_prefactor_over_the_top_at_300_°C_per_s": "1.0e+13", "log10_rate_constant_per_s": {"rev-vdW-DF2": [-6.6, -3.1, -0.7], "r²SCAN+rVV10": [-9.3, -5.4, -2.6], "optB88-vdW": [-6.5, -3.1, -0.6], "RPBE": [-5.4, -2.2, 0.1], "range": [3.9, 3.2, 2.7], "range_without_RPBE": [2.8, 2.3, 2.0]}}, "backward": {"rev-vdW-DF2_zero_point_change_to_the_top_eV": -0.02, "rev-vdW-DF2_prefactor_over_the_top_at_300_°C_per_s": "8.0e+11", "log10_rate_constant_per_s": {"rev-vdW-DF2": [10.6, 10.8, 11.0], "r²SCAN+rVV10": [10.6, 10.8, 11.0], "optB88-vdW": [10.6, 10.8, 11.0], "RPBE": [10.1, 10.4, 10.6], "range": [0.5, 0.4, 0.4], "range_without_RPBE": [0.0, 0.0, 0.0]}}}, "in_rev-vdW-DF2": {"apart": {"MoBr2*": "Mo to 2 Mo and 5 Si; Br to 1 Si (×2)", "H*": "H to 1 Si", "MoBr*": "Mo to 2 Mo and 5 Si", "HBr*": "no bond to the slab"}, "along_the_path": {"before": {"eV_against_the_top_on_the_structures_mesh": -1.6, "parting_Mo1–Br2_Å": 2.49, "forming_Br2–H4_Å": 3.44, "bonded": "Mo to 2 Mo and 5 Si; Br to 1 Si; H to 1 Si"}, "top": {"eV_against_the_top_on_the_structures_mesh": 0.0, "parting_Mo1–Br2_Å": 3.69, "forming_Br2–H4_Å": 1.51, "bonded": "Mo to 2 Mo and 5 Si"}, "after": {"eV_against_the_top_on_the_structures_mesh": -0.11, "parting_Mo1–Br2_Å": 5.46, "forming_Br2–H4_Å": 1.46, "bonded": "Mo to 2 Mo and 5 Si"}}, "at_the_top": {"bonds_to_the_slab_Å": {"Mo1–Si(s)": [2.5, 2.51, 2.52, 2.55, 2.57], "Mo1–Mo(s)": [3.23, 3.26]}, "own_bonds_Å": {"Mo1–Br3": 2.45, "Br2–H4": 1.51}, "bader_charge_e": -0.14, "bader_charges_e": {"Mo1": 0.44, "Br2": -0.22, "Br3": -0.46, "H4": 0.09}, "work_function_eV": {"clean": 4.58, "with_it": 5.13}, "d_band_centre_of_the_bonded_atoms_when_clean_eV": -0.28, "largest_move_of_a_slab_atom_Å": 0.51, "wavenumbers_cm-1": "27i 21 30 47 57 126 179 198 276 372 453 1534", "structure_Å": "Mo1 0.00 0.00 0.80; Br2 1.54 2.46 3.09; Br3 -0.54 -0.83 3.04; H4 1.30 3.48 2.00; Si(s) 0.06 0.04 -1.77; Mo(s) 2.50 -0.74 -1.15; Mo(s) -0.71 2.47 -1.15; Si(s) 1.57 1.62 -0.31; Si(s) -1.56 -1.57 -0.47; Si(s) 0.84 -2.23 0.03; Si(s) -2.24 0.85 0.05"}}, "run_times": ["a search for a fragment's poses with the learned potential PET-MAD (87 atoms): 571 s on 16 vCPUs (AMD EPYC).", "a search for a step's saddles with the learned potential PET-MAD (88 atoms): 1,997 s on 16 vCPUs (AMD EPYC).", "rev-vdW-DF2 search for a saddle and its ends in our DFT code, with the learned potential PET-MAD choosing the steps, 2 runs (88 atoms): 239 to 971 s each on 16 vCPUs (AMD EPYC).", "rev-vdW-DF2 relaxation of a slab in our DFT code (84 atoms): 23 s on 16 vCPUs (AMD EPYC).", "rev-vdW-DF2 single point on a slab in our DFT code, with a search for lower electronic states, 3 runs (84 to 88 atoms): 16 to 271 s each on 16 vCPUs (AMD EPYC).", "r²SCAN+rVV10 single point on a slab in our DFT code, with a search for lower electronic states, 2 runs (84 to 88 atoms): 92 to 132 s each on 16 vCPUs (AMD EPYC).", "optB88-vdW single point on a slab in our DFT code, with a search for lower electronic states, 2 runs (84 to 88 atoms): 29 to 54 s each on 16 vCPUs (AMD EPYC).", "RPBE single point on a slab in our DFT code, with a search for lower electronic states, 2 runs (84 to 88 atoms): 40 to 41 s each on 16 vCPUs (AMD EPYC).", "searches for saddles and their ends with a learned potential, and not DFT (88 atoms): 13 s on one shared H100.", "rev-vdW-DF2 force constants of an adsorbate by finite differences in our DFT code (88 atoms): 375 s on 16 vCPUs (AMD EPYC)."]}